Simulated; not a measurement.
{"subject": "Diffusion of one W adatom on hydroxylated α-Al₂O₃(0001), with 15.3 bridging OH per nm²", "series": ["Adatoms on hydroxylated α-Al₂O₃(0001), with 15.3 bridging OH per nm², in which the adatom changes"], "substrate": "The cell has Al₄₉H₂₁O₈₄ and one adatom, in 12.58 × 12.58 Å at 120°, and is 23.0 Å high. The slab was cut from the bulk crystal, with 4 Al–O₃–Al layers, of which the lowest is held. Each outer Al was replaced by three H. Its back is bare. Its lattice constants are r²SCAN+rVV10's. Its hydroxyls are in one of three equivalent ordered patterns, so any difference between directions belongs to that pattern, and not to the threefold crystal. The clean slab was relaxed in each semilocal method, also from one random shake, which found nothing lower by over 0.02 eV.", "method": {"r²SCAN+rVV10": "Plane-wave PAW in the DFT code, with a cutoff of 570 eV (the middle of a smooth one), 2 × 2 k-points centred on Γ, Gaussian smearing of 0.01 eV extrapolated to zero, and a dipole correction. Spin is collinear, with a free moment. Each site and saddle is converged to 0.03 eV/Å on DFT's own forces, and each saddle's DFT curvature along its path is negative or nearly zero, unless a doubt says otherwise. Forces had an SCF tolerance of 1e-6 eV an atom, which is looser than the default. Each energy had the default, and the program's search for lower electronic states.", "rev-vdW-DF2": "Converged in the same way in the same cell, with a cutoff of 510 eV. Its points began at r²SCAN+rVV10's, and it had no search of its own for other sites or paths.", "PBEsol": "Converged in the same way in the same cell, with a cutoff of 510 eV. Its points began at r²SCAN+rVV10's, and it had no search of its own for other sites or paths.", "HSE06+D3(BJ)": "Single points on r²SCAN+rVV10's structures, at 510 eV, with the search for lower electronic states. D3 has its published weights, under which its coefficients can jump along a path, so the barriers are HSE06's without it. Only each route's highest saddle was repeated.", "search": "The learned potential PET-MAD-S v1.6.0 and then PET-OMat-S v1.0.0, corrected to this case's 377 r²SCAN+rVV10 points, proposed the structures. From 16 unlike places it found 46 sites and traced 72 paths between sites. Exchange with the surface's atoms isn't covered. Every energy here is DFT's, but which sites a saddle joins, and the stability of each point in other directions, rest on that corrected potential. Two uncorrected potentials also relaxed starts on and between the surface's caps. DFT tried 3 proposals of theirs, which gave no site under the lowest until then. Routes that stop at a minimum beneath the surface weren't sought.", "left_out": "The energies have no zero-point or thermal part, and no spin–orbit coupling. The cell is neutral, and the surface has no defects but those named."}, "known_errors": ["Against 87 measured barriers on flat faces, mostly of metals, r²SCAN+rVV10's median error is 26% (0.08 eV), more often too high than too low, which misses our mark of 20%. Between cases that share an adatom or a substrate and differ by over 0.1 eV, it has the right order in 169 of 186 pairs, with a mean error of 47% of the mean difference. The measurements have errors too, and those of different laboratories sometimes differ severalfold. Only 9 of them aren't on metals (Ge(001), Si(001), TiO2(110), graphene), and there the median error is 31% (0.09 eV), or 26% in PBEsol.", "Against 26 measured adsorption energies of metal atoms, nearly all on metals, r²SCAN+rVV10's median error is 26% (0.53 eV; always guessing the measured median gives 15%), and it binds too strongly in 21. That misses our mark of 10%.", "A harder search from other starts, begun on another potential, was made for 19 random cases of this sort (4 slower ones, on the less symmetric faces above all, had not ended, and may do worse). It changed 1 of 18 barriers by over 0.03 eV (+0.12 eV), and 3 more had a value in only one of the searches. Rearranged structures are only met by chance, and it met one over 0.1 eV below the usual search's lowest in 4 of those cases. In one its lowest site was 0.1 eV (3%) lower.", "Thicker or wider slabs of this sort weren't tried with an adatom."], "meanings": "An adsorption energy is from the clean slab and the free atom, and is negative where the atom binds. A barrier for hopping is the highest saddle on the lowest route that was found from the adatom's lowest site to a copy of it, less that site's energy. A structure counts as rearranged, and not as a site, if an atom of the slab has left its place, or if the adatom lies over 2 Å below where it would touch the slab from above (by covalent radii). Hydrogen isn't counted in that height, and at a site the hydrogens may have turned, and one may have left its atom, by up to 4.2 Å.", "doubts": ["Some of these results are doubtful; see the notes after them."], "energies_eV": {"adsorption energy": {"r²SCAN+rVV10": -3.097, "rev-vdW-DF2": -3.127, "PBEsol": -3.104, "HSE06+D3(BJ)": -3.128}, "adsorption energy in the rearranged structure": {"r²SCAN+rVV10": -5.531}}, "not_found": ["r²SCAN+rVV10 has no barrier for hopping in the easiest direction, as its search ended with no route whose site and highest saddle it had both matched to converged ones."], "agreement_between_methods": ["The adsorption energy spans 0.031 eV among these 4 methods, or 1% of their mean size.", "They agree on the sign of each energy that more than one of them gives."], "sites_and_saddles_in_r²SCAN+rVV10": {"lowest site": {"nearest_neighbours_A": "1 H at 1.74, 1 O at 1.96", "height_over_the_clean_slab's_outermost_atom_A": 0.81, "most_displaced_atom_of_the_slab_but_any_H_that_keeps_its_bond": "H, by 2.28 Å, with its neighbours 1 W at 1.74 Å", "adatom's_Bader_charge_e": 1.07, "adatom's_Hirshfeld_moment_muB": 3.56, "cell's_moment_muB": 4.0, "highest_filled_and_lowest_empty_level_at_the_sampled_k_points_from_the_vacuum_eV": {"r²SCAN+rVV10": [-3.55, -1.96], "HSE06+D3(BJ)": [-3.97, -1.57]}, "atoms_around_the_adatom_A": "W 0.00 0.00 0.00; H 0.19 -1.31 1.13; O -0.77 -0.61 -1.69; O 0.17 1.74 -1.62; O 1.74 -0.26 -1.69; H -0.62 2.30 -1.58; H 2.48 0.37 -1.63; Al 0.34 0.25 -2.97; H 1.19 -3.06 -0.78; H -2.26 2.03 -1.47; H -1.12 -2.75 -1.61; Al -2.31 -0.22 -2.55; O -2.82 1.27 -1.67; O 0.99 -2.91 -1.71; H -3.11 -1.57 -0.80; Al 2.14 -1.81 -2.58; H 2.96 2.55 -0.80; Al 1.31 2.85 -2.56; O 2.83 2.36 -1.73; O -3.50 -1.32 -1.65; O -1.22 0.71 -3.84; O 0.78 -1.34 -3.84; O -1.87 -3.37 -1.66"}, "rearranged structure": {"energy_over_the_lowest_site_eV": -2.434, "nearest_neighbours_A": "2 H at 1.74, 1 O at 1.88, 1 O at 1.89", "height_over_the_clean_slab's_outermost_atom_A": 0.24, "most_displaced_atom_of_the_slab_but_any_H_that_keeps_its_bond": "H, by 2.72 Å, with its neighbours 1 W at 1.74 Å", "adatom's_Bader_charge_e": 2.0, "adatom's_Hirshfeld_moment_muB": 1.61, "cell's_moment_muB": 2.0, "highest_filled_and_lowest_empty_level_at_the_sampled_k_points_from_the_vacuum_eV": {"r²SCAN+rVV10": [-3.91, -1.93]}, "atoms_around_the_adatom_A": "W 0.00 0.00 0.00; H -1.30 0.44 1.07; H 0.96 -0.43 1.39; O -0.94 -1.26 -1.03; O 0.12 1.55 -1.08; O 1.93 -0.74 -1.07; H -2.36 0.68 -0.22; H 2.40 -1.03 -0.27; O -2.59 0.80 -1.16; Al -1.44 1.93 -2.00; H 1.22 -3.04 -0.23; Al -2.34 -0.68 -2.31; O 2.63 1.89 -1.10; Al -0.52 -2.74 -1.98; O -1.15 0.47 -3.24; O 1.03 -3.20 -1.16; Al 1.28 2.45 -2.31; H -3.35 -1.38 -0.22; Al 3.07 0.37 -2.01; O 1.67 0.84 -3.23; O 0.60 -1.78 -3.23; H 1.28 3.65 -0.24; Al 2.18 -2.26 -2.35; O -1.87 3.42 -1.08; O -3.53 -1.62 -1.13; Al 0.37 -0.15 -4.09; H -1.03 3.90 -1.02"}}, "clean_surface": {"band_edges_on_a_Γ_centred_3x3_mesh_from_the_vacuum_eV": {"r²SCAN+rVV10": [-5.57, -0.57], "HSE06+D3(BJ)": [-6.32, -0.63]}, "the_same_at_the_k_points_of_the_adatom's_runs,_which_can_miss_the_edges": {"r²SCAN+rVV10": [-5.57, -0.57], "HSE06+D3(BJ)": [-6.32, -0.63]}}, "free_atom": {"moment_muB": {"r²SCAN+rVV10": 6.0, "rev-vdW-DF2": 6.0, "PBEsol": 6.0, "HSE06+D3(BJ)": 6.0}, "note": "Each is that method's lowest state, while the real atom has 4 unpaired electrons (by ASE's table)."}, "notes_on_the_results": {"doubts": ["The search in r²SCAN+rVV10 stopped at its limit of paths or time, with rival routes untraced, so a barrier may be too high.", "The search met a structure in which the atom has gone beneath the surface, or displaced or reacted with its atoms, and which is 2.43 eV lower in r²SCAN+rVV10. So any barriers are those of a metastable adatom, and the barrier to that structure, which wasn't calculated, may be lower.", "At the lowest site one O–H bond has gone from 0.96 to 3.06 Å, with that H 1.74 Å from the adatom. So the adsorption energy includes a partial or whole reaction with the surface, and a hop may break and remake such bonds."]}, "run_times": ["r²SCAN+rVV10 relaxation of a clean slab (154 atoms): 145 s on 16 vCPUs (AMD EPYC).", "search for sites and paths on the learned potential PET-MAD-S v1.6.0 (155 atoms): 6,272 s on 16 vCPUs (Intel Xeon).", "r²SCAN+rVV10 single points that steer the search in the DFT code, 41 runs (155 atoms): 140 to 982 s each on 16 vCPUs (AMD EPYC, AMD EPYC 9755, Intel Xeon, Intel Xeon 6975P-C).", "search for sites and paths on the learned potential PET-OMat-S v1.0.0, corrected to the DFT points so far, 10 runs (155 atoms): 9,397 to 24,215 s each on 16 vCPUs (AMD EPYC, Intel Xeon).", "r²SCAN+rVV10 points that settle a minimum, and its search for lower states, in the DFT code, 3 runs (155 atoms): 746 to 2,122 s each on 16 vCPUs (AMD EPYC, Intel Xeon).", "r²SCAN+rVV10 points that settle a saddle, and its search for lower states, in the DFT code, 5 runs (155 atoms): 304 to 1,578 s each on 16 vCPUs (AMD EPYC, Intel Xeon).", "search for sites between the caps, on the learned potential PET-MAD-S v1.6.0 (155 atoms): 346 s on 16 vCPUs (AMD EPYC).", "search for sites between the caps, on the learned potential PET-OMat-S v1.0.0 (155 atoms): 744 s on 16 vCPUs (AMD EPYC).", "r²SCAN+rVV10 single points that steer the search in the DFT code, 46 runs (155 atoms): 14 to 57 s each on one H100.", "r²SCAN+rVV10 points that settle a minimum, and its search for lower states, in the DFT code, 15 runs (155 atoms): 50 to 145 s each on one H100.", "r²SCAN+rVV10 points that settle a saddle, and its search for lower states, in the DFT code, 12 runs (155 atoms): 36 to 119 s each on one H100.", "r²SCAN+rVV10 single point of a clean slab, with the search for lower states, in the DFT code (154 atoms): 167 s on 16 vCPUs (AMD EPYC).", "r²SCAN+rVV10 states of a free atom in the DFT code (1 atoms): 43 s on 8 vCPUs (AMD EPYC).", "r²SCAN+rVV10 single point of a clean slab, for its band edges, in the DFT code (154 atoms): 8 s on one H200.", "rev-vdW-DF2 relaxation of a clean slab, 2 runs (154 atoms): 82 to 162 s each on 16 vCPUs (AMD EPYC, Intel Xeon).", "rev-vdW-DF2 points that settle a minimum, and its search for lower states, in the DFT code, 2 runs (155 atoms): 41 to 44 s each on one H100.", "PBEsol relaxation of a clean slab, 2 runs (154 atoms): 75 to 232 s each on 16 vCPUs (Intel Xeon).", "PBEsol points that settle a minimum, and its search for lower states, in the DFT code, 2 runs (155 atoms): 74 to 83 s each on one H100.", "rev-vdW-DF2 single point of a clean slab, with the search for lower states, in the DFT code (154 atoms): 185 s on 16 vCPUs (Intel Xeon).", "rev-vdW-DF2 states of a free atom in the DFT code (1 atoms): 27 s on 8 vCPUs (AMD EPYC).", "PBEsol single point of a clean slab, with the search for lower states, in the DFT code (154 atoms): 157 s on 16 vCPUs (Intel Xeon).", "PBEsol states of a free atom in the DFT code (1 atoms): 14 s on 8 vCPUs (AMD EPYC).", "HSE06+D3(BJ) single point of a clean slab, with the search for lower states, in the DFT code (154 atoms): 50 s on one H100.", "HSE06+D3(BJ) states of a free atom in the DFT code (1 atoms): 36 s on 8 vCPUs (AMD EPYC).", "HSE06+D3(BJ) single point of a clean slab, for its band edges, in the DFT code (154 atoms): 14 s on one H100.", "HSE06+D3(BJ) single points, with the search for lower states, in the DFT code (155 atoms): 70 s on one H100."]}